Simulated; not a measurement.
{"formula": "RaThP2", "space_group": "R-3m", "property": "spin–orbit splittings at the band edges", "method": {"name": "r²SCAN with spin–orbit coupling", "program": "dft", "known_error": "In our tests on 11 semiconductors with no atom heavier than tellurium, r²SCAN's split-off energies were typically 5% under the measured ones (in Carrier and Wei, arXiv:cond-mat/0403409), while its gaps are usually too narrow, and its spin splittings have had only one test against measurement (Sakano et al., arXiv:1205.3005)."}, "notes": ["The bands, and so the gap, were made self-consistent with spin–orbit coupling, with no atom moved.", "The crystal has an inversion, which with time reversal keeps every level twofold, so no band's spins are split.", "Coordinates of k are in the reciprocal axes of the conventional cell.", "The remaining notes are on the crystal's structure and ground state.", "Nearly all the compounds of Ra from which the hull is built are copies of like elements' compounds, so a missing competing phase is likelier than usual."], "caution": "The crystal's structure or ground state is in some doubt; see the notes after the results.", "structure": {"cell": {"a": 4.353, "c": 22.623}, "sites": [["Ra", "3a", 0, 0, 0], ["Th", "3b", 0, 0, 0.5], ["P", "6c", 0, 0, 0.2345]], "relaxed_in": "r²SCAN+rVV10", "starting_structure": "a guess, made by putting other elements into another crystal's structure, with its cell estimated from like compounds, by learned potentials and a fit to DFT's volumes"}, "values": {"r²SCAN_gap_without_the_coupling_eV": 0.67, "r²SCAN_gap_with_the_coupling_eV": 0.57, "valence_top_at": "zone-boundary point k = (0, 0.5, 1)", "conduction_bottom_at": "zone-boundary point k = (0, 0.5, 1)", "valence_split_off_energy_eV": 0.16, "valence_spin_splitting_meV": 0, "valence_spin_splitting_coefficient_α_eV_Å": 0, "conduction_spin_splitting_meV": 0, "conduction_spin_splitting_coefficient_α_eV_Å": 0}, "ground_state": {"method": "r²SCAN+rVV10", "program": "dft", "energy_above_hull_meV_per_atom": 0, "magnetic_order": "none"}, "notes_on_the_results": {"notes": ["Without the coupling, the valence edge at Γ has three levels within 127 meV. With it, the second pair of levels there lies 82 meV lower than the first, and the third 233 meV lower. That fits one threefold level which the crystal field has split, with a split-off energy of 156 meV, though the levels' orbitals weren't examined.", "Without the coupling, the conduction edge isn't a threefold level that lies clear of the other bands, so it gets no split-off energy.", "The remaining notes are on the crystal's structure and ground state.", "At its size, the gap in r²SCAN+rVV10 is typically 20 to 40% too narrow, by our tests, and can be under half the real one."]}, "run_times": {"this_property": ["r²SCAN single point, 2 runs (4 atoms): 4 s (81 k-points) and 9 s (392 k-points) on 4 vCPUs (Intel Xeon).", "r²SCAN single point with band energies, 3 runs (4 atoms, 196 k-points): from 7 s (bands at 11 k-points) to 12 s (bands at 98 k-points) on 4 vCPUs (Intel Xeon), summing to 27 s.", "r²SCAN+SOC single point with band energies (4 atoms, 108 k-points, with a search for the band edges over many further k-points): 54 s on 16 vCPUs (Intel Xeon).", "Together these used 17 vCPU-minutes."]}}